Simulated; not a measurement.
{"formula": "LiPuBr5", "space_group": "C2/c", "property": "band gap", "method": {"name": "HSE06, without phonons or spin–orbit coupling", "program": "dft", "known_error": "We have no test on such magnets, and in our tests on four magnetic dioxides of actinides HSE06 missed the measured gap by 0.3 eV on average."}, "notes": ["The least direct gap is taken within one spin.", "HSE06's band edges were sought on its k-mesh, at points where the ground state's bands lie at or near their edges, and where its own levels pointed to a narrower gap. So a place that symmetry doesn't fix is usually taken from those bands, and is only rough.", "Spin–orbit coupling, which is left out, splits a partly filled f shell, and may change this gap markedly.", "Coordinates of k are in the reciprocal axes of the conventional cell.", "The remaining notes are on the crystal's structure and ground state.", "A partly filled 5f shell has several states in r²SCAN, and a calculation can end in one that is up to 0.1 eV per atom above the lowest, with another gap and another ranking of the magnetic orders.", "r²SCAN puts the filled 5f levels of plutonium too high and the empty ones too low, so the real gap may be much wider than r²SCAN's, as it was by 1.5 to 2 eV in our tests of three dioxides.", "r²SCAN+rVV10 can choose the wrong magnetic order, or give one to a crystal that really has none."], "caution": "The crystal's structure or ground state is in some doubt; see the notes after the results.", "structure": {"cell": {"a": 10.691, "b": 9.275, "c": 10.554, "beta": 116.93}, "sites": [["Li", "4e", 0, 0.1332, 0.25], ["Pu", "4c", 0.25, 0.25, 0], ["Br", "4e", 0, 0.69, 0.25], ["Br", "8f", 0.1077, 0.319, 0.1495], ["Br", "8f", 0.1742, 0.0326, 0.4859]], "relaxed_in": "r²SCAN+rVV10", "starting_structure": "a calculated one from the Alexandria database"}, "values": {"band_gap_eV": 1.9, "gap_type": "indirect", "valence_top_at": "near k = (0.43, 0.36, −0.46)", "conduction_bottom_at": "zone-boundary point k = (1, 0, 0)", "least_direct_gap_eV": 1.96, "least_direct_gap_at": "near k = (0, 0.67, 0)", "band_gap_with_spin_orbit_eV": null}, "ground_state": {"method": "r²SCAN+rVV10", "program": "dft", "energy_above_hull_meV_per_atom": 71, "band_gap_eV": 0.83, "band_gap_with_spin_orbit_eV": 0.69, "magnetic_order": "ferromagnetic", "kind_of_order_is_decided_in_this_method": false}, "notes_on_the_results": {"notes": ["Both edges belong to the majority spin.", "HSE06 with spin–orbit coupling isn't set up here for magnets. The change that the coupling makes in r²SCAN+rVV10 would leave a gap of 1.77 eV, but what it does to this partly filled shell there needn't hold in HSE06.", "The remaining notes are on the crystal's structure and ground state.", "The ground state's moments on plutonium are the spins alone, without the orbital moments that spin–orbit coupling brings. The real moments on plutonium, and their order, may be quite different, or they may vanish.", "The magnetic order is undecided, since the lowest states are too close to rank with confidence.", "The gap depends on the order: in r²SCAN+rVV10 and on the same k-points, another state, with opposed spins and no net moment, has a gap that is 0.13 eV wider."]}, "run_times": {"this_property": ["HSE06 single point with band energies, 2 runs (14 atoms, 18 k-points, bands at 6 k-points, spin-polarised): 11 min each on 16 vCPUs (Intel Xeon).", "PBEsol+U single point, 2 runs (14 atoms, 9 k-points, spin-polarised): 34 s to 2.6 min each on 4 vCPUs (Intel Xeon).", "PBEsol+U search for the lowest filling of the orbitals (14 atoms, 9 k-points, spin-polarised, light settings): 6.7 min on 4 vCPUs (Intel Xeon).", "Together these used 6.6 vCPU-hours."]}}